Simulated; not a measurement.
{"property": "capture of carriers at a defect's level", "host": "4H-SiC", "formula": "SiC", "space_group": "P6_3mc", "defect": "Be on a site of Si next to P on a site of C", "symbol": "Be_Si–P_C", "level": "(0/-1)", "lies_on": "the hexagonal site of Si and the quasi-cubic site of C", "series": ["Capture at the levels of Be_Si–P_C in 4H-SiC", "Capture at the (0/-1) level of Be_Si in 4H-SiC, alone and with a neighbouring defect", "Capture at the (0/-1) level of P_C in 4H-SiC, alone and with a neighbouring defect"], "method": "Every value is calculated by DFT, and not measured, in our plane-wave PAW DFT code. Each is under its method's name: the screened hybrid HSE06; DD-r²SCAN, which is r²SCAN with a share of 1/ε∞ = 0.151 of unscreened exact exchange; the middle-range hybrid HISS; or plain r²SCAN, whose gap is too narrow. The cell has 160 sites, on r²SCAN's lattice, with a shifted 2×2×2 k-mesh and smooth cutoffs centred on 390 eV (HSE06, DD-r²SCAN, HISS and r²SCAN). Each charge's start came from a search of many sites, shapes and spins in r²SCAN and HSE06, on an earlier build. HSE06 relaxed those starts. To find two states that a downhill path joins, one charge's structure is then given the other charge and relaxed. Each method relaxed both states at those spins, and followed each along the line through the minima, with closed shells kept unpolarised. Lower electronic states were searched for at both minima's structures, and not at the other points. The points take a looser SCF tolerance than the default, which moved a test's energy by under 0.2 meV. Where the carrier leaves its orbital on the defect, the difference of the two curves is extended as a straight line. Levels have Kumagai and Oba's correction (Phys. Rev. B 89, 195205), and count from that method's own band edges. The ions beyond the cell are added, as a second vibration that a point charge displaces, to the relaxation energies, Huang–Rhys factors, light, barriers and cross-sections. Cross-sections follow Alkauskas, Yan and Van de Walle (Phys. Rev. B 90, 075202), on each method's anharmonic curves. All take HSE06's electron–phonon coupling with the bands within 26 meV of the edge, uncorrected for the cell's charge, and a point charge's Sommerfeld factor at HSE06's harmonic mean mass. That analysis is by our own code. There is no spin–orbit coupling, dispersion term, vibrational entropy or narrowing of the gap by vibrations.", "lab_check": {"result": "This kind missed most of the marks that were set before it was compared with measurements. Only its levels passed. The figures are HSE06's, mostly for Si, Ge and GaN, and no gate oxide or silicon nitride was checked.", "levels": "Passed in HSE06 and DD-r²SCAN, and missed in the other two. 55 of 57 were found, and missed by 0.13 eV on average (10% of the gap), and by up to 0.67. DD-r²SCAN's missed by 0.13, HISS's by 0.18 and r²SCAN's by 0.28. Differences within a host missed by 0.14 eV, which is 90% of their mean size, though those over 0.2 eV had the right sign in 93% of pairs. The only three in oxides (Ga₂O₃ and ZnO) were all about 0.4 eV too shallow (34 to 71% of their depth). HSE06's gaps of GaN and AlN are 8% too narrow, and the other hybrids' 5 to 16% too wide. Oxides' gaps may be further off.", "relaxation_energies": "Missed. 20 were too large by 0.17 eV on average (53% of the measured mean), as an offset and not a factor, and the other hybrids' were larger still. In GaN about 0.07 eV of that comes from how the measured ones are defined. Changes within a host were good to 28%, and those over 0.1 eV had the right sign in 96% of pairs. Ten phonon energies were 37% too low, largely as they leave out the ions beyond the cell.", "light": "Missed. All 16 energies were too low, by 0.45 eV on average (17%; DD-r²SCAN's missed by 12% and HISS's by 11%) and by up to 1.3 in ZnO, though changes over 0.2 eV within a host all had the right sign. Ten widths in GaN were within 11% on average, but their order was unreliable.", "cross_sections": "Missed badly. 30 of 44 got a value. The 16 that release under three times their relaxation energy were off by a median factor of 10, and by up to 10⁵. The other 14 were off by a median factor of about 6,000, and by up to 10¹⁰ or more, nearly all too low, as were all 7 at attractive centres.", "barriers": "Missed. The cross-sections' own had a value for only 11, which missed by 0.02 eV on average, or as much as their size. Of the 16 classical barriers on the curves, 8 were under 0.1 eV, and the rest were 0.12 to 2.3 eV. So a high barrier or a small cross-section here doesn't show that the real capture is slow."}, "known_error": "A random sample, of 69 levels of 25 defects, was repeated in HSE06 in a cell about twice as large, at one k-point. In gaps over 2 eV the levels moved by 0.3% of the gap on average, the relaxation energies by 1.5% of their mean and the barriers by 5% of theirs. In narrower gaps those were 1.3%, 7% and 27%, the last mostly in a few cases. Cross-sections typically moved under twofold, but at worst by over 10⁵ (in Ge). By the later, fuller set of those repeats, about one in nine distances between the minima, and one in seven Huang–Rhys factors, moved by 10% or more. Searching 26 crossings in all coordinates changed their barriers by about 20% of their mean, and lowered 5 by over 0.1 eV. In a small cell, VASP's HSE06 repeated 172 sums of the two relaxation energies to 0.3% of their mean in the wider gaps, and to 0.5% in the narrower. In one more it ended in another electronic state, and was 55% higher. A barrier that rests on an extended curve is rough. Searching 61 defects again, with three times the random moves, found a lower state at 7 of their 183 stable charges (4%).", "definitions": "Q is the mass-weighted distance along the straight line from the higher charge's minimum (x = 0) to the lower's (x = 1). A charge's relaxation energy is its energy at the other's structure above its own minimum. Its phonon energy is from the cell's curvature along Q about that minimum, and its Huang–Rhys factor counts the phonons in its relaxation. A barrier on the curves is the least classical energy at which the two states meet, with the carrier at its band's edge. Tunnelling or a crossing off the line can make a real activation energy far lower, and a repulsive centre's field adds to it. Marcus's is (released − λ)²/4λ, for the mean relaxation energy λ, where the two are within twofold. A capture is inverted if it releases more than the final charge's relaxation energy. Light's energies are vertical ones, between the level and that band's edge. They're given where they lie in the gap and both charges keep the carrier on the defect, and don't show that it glows. A width is at half height, for a Gaussian. It takes one vibration along the line for all those in the cell, and so is narrower than they would give wherever soft and stiff ones both take part. A cross-section is for direct capture by many phonons alone, into one final structure, and is the coefficient over √(3kT/m), with the density-of-states mass. It leaves out capture through excited or hydrogen-like states, other vibrations, Auger capture and light, so a real one can be far larger. The carrier is taken to be in its band, though many oxides trap holes by themselves. A host's atom between the sites, with an empty site beside it, has sometimes just swung aside by about 1 Å, with its bonds whole. A small v is a vacancy.", "band_gap_eV": {"HSE06": 3.14, "DD-r²SCAN": 3.5, "HISS": 3.68, "r²SCAN": 2.61}, "level_above_valence_band_eV": {"HSE06": 0.68, "DD-r²SCAN": 0.8, "HISS": 0.81, "r²SCAN": 0.44}, "distance_between_the_minima_u½Å": {"HSE06": 0.66, "DD-r²SCAN": 0.66, "HISS": 0.69, "r²SCAN": 0.58}, "longest_move_of_an_atom_Å": {"HSE06": 0.1, "DD-r²SCAN": 0.1, "HISS": 0.11, "r²SCAN": 0.09}, "part_of_each_relaxation_energy_from_ions_beyond_the_cell_eV": 0.09, "states": [{"charge": 0, "net_spin_μB": 1, "structure_in_HSE06": "One Be lies 0.44 Å from a 4-fold site of Si, with 3 C at 1.81 to 1.82 Å and 1 P at 2.13 Å. One P lies on a 4-fold site of C, with 1 Be at 2.13 Å and 3 Si at 2.17 Å. Those two atoms are 2.13 Å apart.", "relaxation_energy_eV": {"HSE06": 0.3, "DD-r²SCAN": 0.3, "HISS": 0.35, "r²SCAN": 0.22}, "phonon_energy_meV": {"HSE06": 63, "DD-r²SCAN": 64, "HISS": 68, "r²SCAN": 59}, "Huang_Rhys_factor": {"HSE06": 4.0, "DD-r²SCAN": 4.0, "HISS": 4.6, "r²SCAN": 3.0}}, {"charge": -1, "net_spin_μB": 0, "structure_in_HSE06": "One Be lies 0.33 Å from a 4-fold site of Si, with 3 C at 1.85 Å and 1 P at 2.05 Å. One P lies on a 4-fold site of C, with 1 Be at 2.05 Å and 3 Si at 2.14 Å. Those two atoms are 2.05 Å apart.", "relaxation_energy_eV": {"HSE06": 0.33, "DD-r²SCAN": 0.34, "HISS": 0.39, "r²SCAN": 0.27}, "phonon_energy_meV": {"HSE06": 69, "DD-r²SCAN": 70, "HISS": 74, "r²SCAN": 68}, "Huang_Rhys_factor": {"HSE06": 4.3, "DD-r²SCAN": 4.3, "HISS": 4.8, "r²SCAN": 3.4}}], "electron_capture": {"reaction": "Be_Si–P_C(0) + e⁻ → Be_Si–P_C(-1)", "centre": "neutral", "energy_released_eV": {"HSE06": 2.47, "DD-r²SCAN": 2.7, "HISS": 2.87, "r²SCAN": 2.17}, "barrier_on_the_curves_eV": {"HSE06": "over 2.5", "DD-r²SCAN": "over 2.5", "HISS": "over 2.5", "r²SCAN": "over 2.5"}, "Marcus's_barrier_eV": {"HSE06": "over 2.5", "DD-r²SCAN": "over 2.5", "HISS": "over 2.5", "r²SCAN": "over 2.5"}, "emitted_light_eV": {"HSE06": 2.13, "DD-r²SCAN": 2.36, "HISS": 2.48, "r²SCAN": 1.9}, "its_width_at_0_K_eV": {"HSE06": 0.4, "DD-r²SCAN": 0.4, "HISS": 0.43, "r²SCAN": 0.37}, "absorbed_light_that_frees_the_carrier_eV": {"HSE06": 2.76, "DD-r²SCAN": 3.0, "HISS": 3.22, "r²SCAN": 2.39}, "doubts_on_the_cross_section": "In HSE06 the capture releases over three times its relaxation energy, where one vibration gives far too little, and other routes usually take over.", "direct_multiphonon_cross_section_at_300_K_cm²": {"HSE06": "under 1e-24", "DD-r²SCAN": "under 1e-24", "HISS": "under 1e-24", "r²SCAN": "under 1e-24"}, "in_HSE06": {"coupling_eV_per_u½Å": 0.0087, "coupling_taken_at": "Be_Si–P_C(-1)", "Sommerfeld_factor_at_300_K": 1.0}}, "hole_capture": {"reaction": "Be_Si–P_C(-1) + h⁺ → Be_Si–P_C(0)", "centre": "attractive", "energy_released_eV": {"HSE06": 0.68, "DD-r²SCAN": 0.8, "HISS": 0.81, "r²SCAN": 0.44}, "barrier_rests_on_an_extended_curve_in": "HSE06, DD-r²SCAN, HISS and r²SCAN", "barrier_on_the_curves_eV": {"r²SCAN": 0.07}, "Marcus's_barrier_eV": {"HSE06": 0.1, "DD-r²SCAN": 0.19, "HISS": 0.13, "r²SCAN": 0.04}, "emitted_light_eV": {"HSE06": 0.38, "DD-r²SCAN": 0.51, "HISS": 0.46, "r²SCAN": 0.22}, "its_width_at_0_K_eV": {"DD-r²SCAN": 0.35}, "absorbed_light_that_frees_the_carrier_eV": {"HSE06": 1.01, "DD-r²SCAN": 1.14, "HISS": 1.2, "r²SCAN": 0.71}, "doubts_on_the_cross_section": "A value over 2.6e-14 cm² passes what s-wave scattering allows at 300 K, so it only shows that the capture is very fast.", "direct_multiphonon_cross_section_at_300_K_cm²": {"HSE06": 9.7e-14, "DD-r²SCAN": 2.8e-14, "HISS": 6.1e-14, "r²SCAN": 2.2e-13}, "its_range_among_the_hybrids_in_decades": 0.5, "in_HSE06": {"coupling_eV_per_u½Å": 0.15, "coupling_taken_at": "Be_Si–P_C(0)", "Sommerfeld_factor_at_300_K": 13.0, "coefficient_at_300_K_cm³_per_s": 8.9e-07, "cross_section_cm²": {"150 K": 1.7e-13, "450 K": 7.9e-14}, "its_activation_energy_near_300_K_eV": -0.02}}, "agreement_between_methods": {"the_level_lies": {"in the gap's lower half": "HSE06, DD-r²SCAN, HISS and r²SCAN"}, "the_lower_barrier_on_the_curves_is": {"the hole's": "HSE06, DD-r²SCAN, HISS and r²SCAN"}, "the_electron's_capture_is": {"inverted": "HSE06, DD-r²SCAN, HISS and r²SCAN"}, "the_hole's_capture_is": {"inverted": "HSE06, DD-r²SCAN, HISS and r²SCAN"}, "range_of_λ_among_the_hybrids_as_percent_of_its_mean": 16}, "atoms_in_HSE06": {"orbital_that_takes_the_carrier": "By Löwdin's projections at x = 0.5 and one k-point, which can make like atoms differ, it has 32% on P1 (mostly p), 10% on C3 (mostly p), 10% on C2 (mostly p) and 6% on C1 (mostly p), and 8% on the half of the atoms that is furthest from the defect.", "bonds_and_near_distances_that_change_most_Å_from_0_to_-1": ["Be1–P1 2.128 → 2.052", "C1–Be1 1.810 → 1.854", "Si4–C3 1.872 → 1.829", "Si5–C2 1.871 → 1.830", "Si3–P1 2.168 → 2.140", "Si2–P1 2.167 → 2.140"], "columns": "atom | place at x = 0, in Å from the defect's middle | move to x = 1, in Å | moments at x = 0 and 1, in μB | Bader charges likewise", "nearest_atoms": ["Be1 | 0.86 0.50 0.38 | -0.08 -0.05 -0.04 | 0.05 0.00 | 1.64 1.63", "P1 | -0.86 -0.50 -0.38 | -0.03 -0.02 0.00 | 0.26 0.00 | -1.79 -2.09", "C1 | 0.52 0.30 2.14 | 0.01 0.01 0.02 | 0.07 0.00 | -2.81 -2.87", "C2 | 2.07 -0.61 -0.42 | 0.04 0.01 0.01 | 0.10 0.00 | -2.78 -2.87", "C3 | 0.50 2.10 -0.42 | 0.03 0.03 0.01 | 0.10 0.00 | -2.77 -2.87", "Si1 | -1.00 -0.58 -2.54 | -0.02 -0.01 0.02 | 0.01 0.00 | 2.81 2.80", "Si2 | -2.71 0.41 0.30 | -0.01 -0.03 -0.02 | 0.02 0.00 | 2.78 2.78", "Si3 | -1.00 -2.55 0.30 | -0.02 0.01 -0.02 | 0.02 0.00 | 2.78 2.78", "Si4 | 2.04 2.96 0.22 | 0.00 0.01 -0.01 | 0.03 0.00 | 2.84 2.86", "Si5 | 3.58 0.29 0.22 | 0.00 -0.01 -0.01 | 0.03 0.00 | 2.84 2.86"]}, "curves_in_HSE06": {"columns": "x | Q in u½Å | the cell's energy in eV above its own minimum, of Be_Si–P_C(0) | of Be_Si–P_C(-1). Brackets mark a point that the curve leaves out, as one charge's electrons are changing their state there or before it, and a dash one that wasn't obtained.", "points": ["-3.59 | -2.38 | 2.588 | 4.570", "-2.61 | -1.73 | 1.392 | 2.924", "-1.69 | -1.12 | 0.595 | 1.682", "-0.81 | -0.54 | 0.139 | 0.787", "0.00 | 0.00 | 0.000 | 0.246", "0.25 | 0.17 | 0.013 | 0.139", "0.50 | 0.33 | 0.052 | 0.062", "0.75 | 0.50 | 0.118 | 0.016", "1.00 | 0.66 | 0.208 | 0.000", "1.75 | 1.16 | (0.580) | 0.145", "2.52 | 1.67 | – | 0.608", "3.28 | 2.18 | – | 1.408", "4.07 | 2.70 | – | 2.608"]}, "host_crystal": {"primitive_cell_Å": ["3.0779 0.0000 0.0000", "-1.5390 2.6655 0.0000", "0.0000 0.0000 10.0772"], "supercell_matrix": [[0, 4, 0], [2, -1, -1], [-5, -2, 0]], "nearest_image_Å": 12.3, "means_over_directions_in_r²SCAN": {"optical_permittivity": 6.64, "static_permittivity": 10.0, "mean_longitudinal_optical_phonon_meV": 121}, "masses_of_one_band_and_valley_in_HSE06": {"electron": {"density_of_states": 0.35, "harmonic_mean": 0.34}, "hole": {"density_of_states": 1.6, "harmonic_mean": 0.68}}}, "run_times": ["HSE06 relaxation and search for lower electronic states in our DFT code, 3 runs (160 atoms): 19 to 30 s each on one H100.", "HSE06 in our DFT code: both charges' relaxations, the points of both curves, and the searches for lower electronic states (160 atoms): 149 s on one H100.", "HSE06 relaxation of the perfect supercell, and band edges in the primitive cell, in our DFT code (160 atoms): 12 s on one H200.", "HSE06 electron–phonon couplings with the band edges in our DFT code (160 atoms): 96 s on one H100.", "DD-r²SCAN in our DFT code: both charges' relaxations, the points of both curves, and the searches for lower electronic states (160 atoms): 193 s on one H100.", "DD-r²SCAN relaxation of the perfect supercell, and band edges in the primitive cell, in our DFT code (160 atoms): 15 s on one H100.", "HISS in our DFT code: both charges' relaxations, the points of both curves, and the searches for lower electronic states (160 atoms): 280 s on one H100.", "HISS relaxation of the perfect supercell, and band edges in the primitive cell, in our DFT code (160 atoms): 33 s on one H200.", "r²SCAN in our DFT code: both charges' relaxations, the points of both curves, and the searches for lower electronic states (160 atoms): 803 s on 32 vCPUs (Intel Xeon 6975P-C).", "r²SCAN relaxation of the perfect supercell, and band edges in the primitive cell, in our DFT code (160 atoms): 17 s on 32 vCPUs (AMD EPYC)."]}